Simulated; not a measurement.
{"subject": "A step of wet etching: the Si–O bond of Si(OH)₃–OGe(OH)₃, attacked in water by HO₂⁻, keeping its O–O bond, with 3 further water molecules", "context": "The cluster is a free molecule that stands for one site of SiGe's oxide, with no lattice to hold it. The etchant is met in the SC-1 clean. Clusters and etchants are crossed systematically, so this needn't be a workable etch, and one step's rate isn't a film's etch rate.", "cluster_smiles": "[OH][Ge]([OH])([OH])[O:2][Si:1](O)(O)O", "etchant_smiles": "[O-:3]O", "numbered_atoms": "1 is the centre, 2 leaves it, and 3 or an atom like it attacks. Protons on N, O, S and halogens are free to move, so the names are of the starting forms.", "total_charge": -1, "method": {"search": "A learned potential (OrbMol-v2), with a correction for the solvent that we fitted to DFT, searched at random for the complexes, intermediates and saddles, with protons passing directly or by way of the other molecules. It kept only paths on which the named etchant breaks the named bond, though a water may bind the centre too, and which leave the cluster's other bonds whole. So an attack by another of the molecules, on another bond or on a capping group may be faster. Most of that search ran on a quicker network that we taught to copy the potential, which then refined the lowest. All structures are closed shells, so no path by way of radicals, or of the solid's own electrons and holes, was searched.", "structures_and_vibrations": "B3LYP-D4 in PySCF, in a C-PCM continuum of water with SMD's radii (but at least 2 Å for metals), then converged the lowest candidates, followed each saddle downhill to both its ends by relaxations in short steps, and gave the vibrations, by differences of its forces. Its basis is def2-SVP on H to F, and def2-TZVP on heavier atoms without the main groups' f functions, with diffuse functions on N, chalcogens and halogens. Every structure, vibration and energy here is from DFT or beyond. ", "energies": "Final energies are single points by PySCF, in the def2-TZVPD basis with density fitting, in SMD's continuum of water at 25 °C, with SMD18's radii for Br and I and at least 2 Å for each metal. Elements past Kr have def2's scalar-relativistic core potentials, and there is no other relativity, no spin–orbit coupling and no counterpoise correction. The second continuum is C-PCM, with 1.2 times the van der Waals radii (1.32 Å for H, and at least 2.4 Å for metals) and no surface tensions. The values in a vacuum are on the same structures. There most ions with two or more negative charges don't bind their last electrons, which only the basis holds in. CCSD(T) is a composite estimate of its basis limit in a vacuum, with ωB97M-V's solvation energy added: Hartree–Fock in quadruple zeta, MP2's correlation extrapolated from triple and quadruple zeta (both by PySCF), and Psi4's DLPNO-CCSD(T) less its local MP2 in triple zeta, with its normal cut-offs, but for a tight one on pairs and looser ones on triples. The bases are jun-cc-pV(n+d)Z for H, B to F and Al to Cl, cc-pwCVnZ for the d block, and aug-cc-pwCVnZ less its highest diffuse shell for the heavier p block, with core potentials from Cu on. The d block's outer cores and the heavier p block's d shells are correlated, and other cores are frozen. On 14 small reactions of ours, the local approximation was 0.014 eV (0.6% of their mean size) from canonical CCSD(T) on average, and at most 0.04 eV (3%), and bound every complex a little too weakly.", "charges_and_bond_orders": "Charges, Wiberg's bond orders (both in intrinsic atomic orbitals) and frontier levels are ωB97M-V's in SMD. Atoms are numbered by their lines in that point's own structure, and angles are in degrees.", "free_energies": "A free energy adds to each method's energy the zero-point and thermal terms of a rigid rotor and harmonic oscillator, with Grimme's free-rotor entropy for soft modes, at 1 mol/L. Each state is the lowest arrangement that was found for it, with no symmetry number or entropy of conformers, so values are for one bond. Changes of conformer and of hydrogen bonds, the moves of protons away from an intermediate's centre or within the reactants' and products' complexes, and a metal's uptake of water are all taken to be fast.", "barriers_and_rates": "The barrier is the largest rise in free energy along the path, from the separate reactants, their complex, or any intermediate that is reached before that rise's top. B3LYP-D4, with estimated thermal terms, judges which minima off the path are so reached. But where such a minimum seemed deep enough to raise the barrier, and its way in lay within about 30 kJ/mol of that top, ωB97M-V at 25 °C settles it for all methods. Every method's barrier is along the path that is lowest by ωB97M-V, which needn't be its own lowest. Rates are Eyring's, with no tunnelling or recrossing. The continuum is that of pure water at 25 °C at every temperature, which is a rough stand-in for a hot or concentrated bath, and its own entropy is counted in the energy. Bringing molecules together costs a gas's entropy here, so a barrier from the separate reactants probably grows too fast with temperature, by roughly 15 kJ/mol in 100 K, and these rates give no reliable activation energy."}, "known_errors": "These calculations missed their check against measurements, in every method. On 31 measured rates of molecules in water, ωB97M-V's barriers are 13 kJ/mol (17%) off on average, which is over a hundredfold in rate. It orders 49 of 53 clearly different pairs of molecules' rates rightly, but its differences are about as far off as the measured ones are large. Against 19 etch rates of Si, Ge and their compounds, each taken as one site's barrier, it's 27 kJ/mol (30%) off, and orders only 16 of 21 clear pairs rightly, so it doesn't predict selectivities. Its 22 activation energies are 30 kJ/mol (51%) too low on average. No molecule tested an oxidation, fluoride's attack on Si, or any bond of Si or Ge but Si–O, and nothing tested HfO₂, ZrO₂, a low-k film or any III–V compound but AlN. For Si–O bonds, ωB97M-V's barriers are 13 kJ/mol (19%) too high on average for four methylsiloxanes with H₃O⁺ and OH⁻, but 30 (30%) too low against six etch rates of silica. In our own tests, three new searches in place of the one, with an earlier and less thorough way of following them up, moved 102 barriers by 4 kJ/mol (6%) on average, 13 of them by over 10, and by at most 26. Converging and vibrating the structures again in a triple-zeta basis on every atom moved 21 smaller cases' barriers by 1.2 kJ/mol (1.4%) on average, and by at most 4. The forces leave out the grid's response. Adding it, on a finer grid, moved 34 structures' free energies by 0.3 kJ/mol on average (0.4% of a typical barrier), and by at most 3.", "separate_reactants": {"about": "The zero of every level is the cluster alone at 1 mol/L, and the etchant together with its waters at 1 mol/L, each in the continuum. The etchant's waters are arranged as in a further search, for forms with fewer hydrogen bonds, whose softer vibrations lower the free energy. ", "cluster": {"centre": "Si2", "centre's_charge": 1.96, "centre's_neighbours": [{"atoms": "Si2–O5", "group": "O(Ge), which leaves", "length_ang": 1.628, "bond_order": 0.73, "charge": -0.99, "hydrogen_bonds_accepted": 0}, {"atoms": "Si2–O1", "group": "OH", "length_ang": 1.63, "bond_order": 0.76, "charge": -0.91, "hydrogen_bonds_accepted": 0, "angle_from_the_leaving_atom": 112}, {"atoms": "Si2–O3", "group": "OH", "length_ang": 1.63, "bond_order": 0.76, "charge": -0.91, "hydrogen_bonds_accepted": 0, "angle_from_the_leaving_atom": 112}, {"atoms": "Si2–O4", "group": "OH", "length_ang": 1.644, "bond_order": 0.72, "charge": -0.9, "hydrogen_bonds_accepted": 1, "angle_from_the_leaving_atom": 104}], "highest_filled_eV": -11.468, "lowest_empty_eV": 0.37}, "etchant_with_its_waters": {"molecules": "HO₂⁻ + 3 H₂O", "highest_filled_eV": -8.871, "imaginary_modes_counted_as_real_per_cm": ["54i"]}}, "mechanism": "associative: the centre takes a new group, and the bond breaks afterwards", "lowest_path_found": [{"point": "the reactants' complex", "molecules": "GeSiH₅O₇⁻ + H₂O₂ + 3 H₂O", "free_energy_at_25_C_kJ_per_mol": {"ωB97M-V": -5.0, "PBE0-D3(BJ)": -12.2, "r²SCAN-D4": -17.8, "LC-ωPBE-D3(BJ)": 0.6, "ωB97M-V in C-PCM": -13.6}, "energy_without_thermal_terms_by_ωB97M-V_kJ_per_mol": -97.7, "centre": "Si6", "centre's_charge": 1.93, "centre's_neighbours": [{"atoms": "Si6–O5", "group": "O(Ge), which leaves", "length_ang": 1.628, "bond_order": 0.75, "charge": -1.0, "hydrogen_bonds_accepted": 0}, {"atoms": "Si6–O7", "group": "OH", "length_ang": 1.647, "bond_order": 0.71, "charge": -0.91, "hydrogen_bonds_accepted": 1, "angle_from_the_leaving_atom": 110}, {"atoms": "Si6–O8", "group": "OH", "length_ang": 1.622, "bond_order": 0.78, "charge": -0.94, "hydrogen_bonds_accepted": 0, "angle_from_the_leaving_atom": 112}, {"atoms": "Si6–O9", "group": "OH", "length_ang": 1.642, "bond_order": 0.74, "charge": -0.92, "hydrogen_bonds_accepted": 0, "angle_from_the_leaving_atom": 111}]}, {"point": "saddle 1", "what": "Between the two ends of its descents, Si6–O11 forms.", "unstable_mode_per_cm": "156i", "that_mode_mostly_changes": ["Si6–O11"], "free_energy_at_25_C_kJ_per_mol": {"ωB97M-V": 27.6, "PBE0-D3(BJ)": 30.7, "r²SCAN-D4": 20.4, "LC-ωPBE-D3(BJ)": 38.5, "ωB97M-V in C-PCM": 15.0}, "energy_without_thermal_terms_by_ωB97M-V_kJ_per_mol": -72.4, "centre": "Si6", "centre's_charge": 1.89, "centre's_neighbours": [{"atoms": "Si6–O5", "group": "O(Ge), which leaves", "length_ang": 1.639, "bond_order": 0.71, "charge": -0.98, "hydrogen_bonds_accepted": 0}, {"atoms": "Si6–O7", "group": "OH", "length_ang": 1.654, "bond_order": 0.72, "charge": -0.9, "hydrogen_bonds_accepted": 1, "angle_from_the_leaving_atom": 119}, {"atoms": "Si6–O8", "group": "OH", "length_ang": 1.648, "bond_order": 0.74, "charge": -0.91, "hydrogen_bonds_accepted": 0, "angle_from_the_leaving_atom": 116}, {"atoms": "Si6–O9", "group": "OH", "length_ang": 1.685, "bond_order": 0.65, "charge": -0.91, "hydrogen_bonds_accepted": 1, "angle_from_the_leaving_atom": 97}, {"atoms": "Si6–O11", "group": "O(O)", "length_ang": 2.383, "bond_order": 0.21, "charge": -0.59, "hydrogen_bonds_accepted": 1, "angle_from_the_leaving_atom": 83}]}, {"point": "intermediate 1", "what": "an adduct", "molecules": "GeSiH₇O₉⁻ + 3 H₂O", "free_energy_at_25_C_kJ_per_mol": {"ωB97M-V": 13.2, "PBE0-D3(BJ)": 15.6, "r²SCAN-D4": 6.0, "LC-ωPBE-D3(BJ)": 20.5, "ωB97M-V in C-PCM": 6.6}, "energy_without_thermal_terms_by_ωB97M-V_kJ_per_mol": -89.0, "centre": "Si6", "centre's_charge": 1.86, "centre's_neighbours": [{"atoms": "Si6–O5", "group": "O(Ge), which leaves", "length_ang": 1.678, "bond_order": 0.65, "charge": -0.98, "hydrogen_bonds_accepted": 0}, {"atoms": "Si6–O7", "group": "OH", "length_ang": 1.676, "bond_order": 0.71, "charge": -0.92, "hydrogen_bonds_accepted": 0, "angle_from_the_leaving_atom": 116}, {"atoms": "Si6–O8", "group": "OH", "length_ang": 1.692, "bond_order": 0.66, "charge": -0.89, "hydrogen_bonds_accepted": 1, "angle_from_the_leaving_atom": 122}, {"atoms": "Si6–O9", "group": "OH", "length_ang": 1.738, "bond_order": 0.58, "charge": -0.9, "hydrogen_bonds_accepted": 1, "angle_from_the_leaving_atom": 92}, {"atoms": "Si6–O11", "group": "O(O)", "length_ang": 1.871, "bond_order": 0.46, "charge": -0.54, "hydrogen_bonds_accepted": 1, "angle_from_the_leaving_atom": 89}]}, {"point": "saddle 2", "what": "Between the two ends of its descents, Si6–O5 breaks.", "unstable_mode_per_cm": "181i", "that_mode_mostly_changes": ["O5–Si6"], "free_energy_at_25_C_kJ_per_mol": {"ωB97M-V": 49.7, "PBE0-D3(BJ)": 46.7, "r²SCAN-D4": 37.2, "LC-ωPBE-D3(BJ)": 58.0, "ωB97M-V in C-PCM": 40.4}, "energy_without_thermal_terms_by_ωB97M-V_kJ_per_mol": -46.1, "centre": "Si6", "centre's_charge": 1.88, "centre's_neighbours": [{"atoms": "Si6–O5", "group": "O(Ge), which leaves", "length_ang": 2.312, "bond_order": 0.23, "charge": -0.99, "hydrogen_bonds_accepted": 1}, {"atoms": "Si6–O7", "group": "OH", "length_ang": 1.673, "bond_order": 0.67, "charge": -0.93, "hydrogen_bonds_accepted": 0, "angle_from_the_leaving_atom": 176}, {"atoms": "Si6–O8", "group": "OH", "length_ang": 1.65, "bond_order": 0.74, "charge": -0.92, "hydrogen_bonds_accepted": 0, "angle_from_the_leaving_atom": 78}, {"atoms": "Si6–O9", "group": "OH", "length_ang": 1.645, "bond_order": 0.73, "charge": -0.9, "hydrogen_bonds_accepted": 1, "angle_from_the_leaving_atom": 87}, {"atoms": "Si6–O10", "group": "O(O)", "length_ang": 1.697, "bond_order": 0.67, "charge": -0.57, "hydrogen_bonds_accepted": 0, "angle_from_the_leaving_atom": 83}]}, {"point": "the products' complex", "molecules": "SiH₃O₅⁻ + GeH₄O₄ + 3 H₂O", "free_energy_at_25_C_kJ_per_mol": {"ωB97M-V": 8.1, "PBE0-D3(BJ)": 2.2, "r²SCAN-D4": -6.1, "LC-ωPBE-D3(BJ)": 15.9, "ωB97M-V in C-PCM": 0.4}, "energy_without_thermal_terms_by_ωB97M-V_kJ_per_mol": -84.0, "centre": "Si6", "centre's_charge": 1.88, "centre's_neighbours": [{"atoms": "Si6–O5", "group": "OH(Ge), which leaves", "length_ang": 3.489, "bond_order": 0, "charge": -0.88, "hydrogen_bonds_accepted": 1}, {"atoms": "Si6–O7", "group": "OH", "length_ang": 1.648, "bond_order": 0.73, "charge": -0.92, "hydrogen_bonds_accepted": 0}, {"atoms": "Si6–O8", "group": "OH", "length_ang": 1.642, "bond_order": 0.73, "charge": -0.94, "hydrogen_bonds_accepted": 0}, {"atoms": "Si6–O9", "group": "O", "length_ang": 1.581, "bond_order": 0.97, "charge": -1.07, "hydrogen_bonds_accepted": 2}, {"atoms": "Si6–O10", "group": "O(O)", "length_ang": 1.709, "bond_order": 0.59, "charge": -0.56, "hydrogen_bonds_accepted": 1}]}], "barrier": {"at_25_C_kJ_per_mol": {"ωB97M-V": 54.8, "PBE0-D3(BJ)": 58.9, "r²SCAN-D4": 54.9, "LC-ωPBE-D3(BJ)": 58.0, "ωB97M-V in C-PCM": 54.0}, "range_over_the_methods_kJ_per_mol": 4.9, "that_range_as_percent_of_ωB97M-V's_barrier": 9, "by_ωB97M-V_it_runs": "from the reactants' complex to saddle 2", "its_parts_by_ωB97M-V_kJ_per_mol": {"energy_in_a_vacuum": 46.1, "the_continuum": 5.5, "zero_point_energy": 0.1, "thermal_enthalpy": -2.2, "minus_T_times_entropy": 5.2}, "the_same_rise_by_the_structures'_B3LYP-D4_kJ_per_mol": 68.6}, "rates": [{"celsius": 25, "barrier_by_ωB97M-V_kJ_per_mol": 54.8, "log10_of_the_rate_per_second_with_1_mol_per_L_of_etchant": {"ωB97M-V": 3.2, "PBE0-D3(BJ)": 2.5, "r²SCAN-D4": 3.2, "LC-ωPBE-D3(BJ)": 2.6, "ωB97M-V in C-PCM": 3.3}, "log10_of_the_dilute_rate_constant_from_the_separate_reactants_by_ωB97M-V_L_per_mol_s": 4.1}, {"celsius": 80, "barrier_by_ωB97M-V_kJ_per_mol": 64.2, "log10_of_the_rate_per_second_with_1_mol_per_L_of_etchant": {"ωB97M-V": 3.4, "PBE0-D3(BJ)": 3.8, "r²SCAN-D4": 4.6, "LC-ωPBE-D3(BJ)": 2.1, "ωB97M-V in C-PCM": 4.8}}], "net_reaction": {"about": "That bond's reaction with the neutral reagent, between separate molecules in the continuum with no explicit water, each at 1 mol/L but for water, which is pure. Against eight measured equilibria, ωB97M-V's net reactions are 28 kJ/mol (109%) too favourable for the four in which HF replaces a borate's OH, and 6 (47%) off on average for the rest.", "smiles": "OO + O[Si](O)(O)[O][Ge]([OH])([OH])[OH] >> OO[Si](O)(O)O + [OH][Ge]([OH])([OH])[OH]", "free_energy_at_25_C_kJ_per_mol": {"ωB97M-V": 19.2, "PBE0-D3(BJ)": 20.9, "r²SCAN-D4": 16.4, "LC-ωPBE-D3(BJ)": 22.9, "CCSD(T)": 18.5, "ωB97M-V in C-PCM": 22.8}, "energy_without_thermal_terms_by_ωB97M-V_kJ_per_mol": 30.0}, "starts_in_the_search": 9909, "series": ["Si(OH)₃ bound to a glass's dopant through O, in which what changes is the group that leaves", "Si(OH)₃–OGe(OH)₃ with each etchant"], "structures_ang": {"the separate cluster": ["O -1.145 -2.128 1.413", "Si -1.057 -1.070 0.176", "O -1.790 -1.889 -1.027", "O -1.764 0.378 0.505", "O 0.479 -0.674 -0.190", "Ge 1.446 0.813 -0.302", "O 2.186 0.956 -1.899", "O 0.400 2.188 0.100", "O 2.875 0.705 0.730", "H -0.761 -1.883 2.269", "H -1.854 -1.479 -1.903", "H -2.700 0.430 0.749", "H 1.532 1.091 -2.604", "H -0.502 1.864 0.307", "H 2.654 0.698 1.676"], "the reactants' complex": ["O 0.531 -1.773 -2.226", "Ge 0.611 -1.854 -0.437", "O 1.555 -3.327 -0.071", "O -0.902 -1.877 0.375", "O 1.662 -0.484 0.076", "Si 1.640 1.141 -0.007", "O 0.125 1.658 -0.394", "O 2.076 1.832 1.395", "O 2.759 1.681 -1.081", "O -1.418 -0.045 2.060", "O -1.969 1.031 1.272", "O -1.057 0.506 -2.505", "O 0.626 1.018 3.483", "O -2.890 -0.665 -0.923", "H 0.002 -0.990 -2.503", "H 2.415 -3.337 -0.523", "H -1.189 -0.789 1.371", "H -0.292 1.314 -1.231", "H 1.576 1.554 2.212", "H 2.788 1.267 -1.957", "H -1.199 1.331 0.722", "H -1.849 0.117 -2.038", "H -1.392 0.984 -3.278", "H 1.066 0.305 3.971", "H -0.128 0.579 3.008", "H -2.977 0.048 -0.263", "H -2.172 -1.227 -0.508"], "saddle 1": ["O 0.692 2.677 -1.186", "Ge 0.975 0.931 -1.097", "O 1.799 0.442 -2.569", "O 1.988 0.484 0.305", "O -0.614 0.167 -0.957", "Si -1.428 -0.758 0.123", "O -0.830 -0.901 1.659", "O -2.252 -2.039 -0.507", "O -2.683 0.330 0.407", "O 1.322 -2.227 0.823", "O 0.351 -2.294 -0.270", "O 1.738 -2.220 -2.444", "O -1.377 2.819 0.678", "O 0.470 1.487 2.391", "H -0.053 2.899 -0.577", "H 1.855 -0.559 -2.600", "H 1.595 0.882 1.126", "H -0.035 -1.481 1.701", "H 1.765 -1.362 0.662", "H -3.329 0.085 1.084", "H 1.203 -2.282 -1.571", "H -1.682 -2.816 -0.624", "H 2.595 -2.629 -2.252", "H -1.960 2.030 0.575", "H -1.964 3.561 0.883", "H -0.045 0.653 2.336", "H -0.096 2.121 1.902"], "intermediate 1": ["O 0.791 0.308 -2.091", "Ge 1.306 1.209 -0.654", "O 3.084 1.241 -0.673", "O 0.717 2.870 -0.785", "O 0.788 0.439 0.839", "Si -0.487 -0.471 1.441", "O -0.399 -0.844 3.073", "O -1.681 -1.136 0.442", "O -1.451 0.945 1.734", "O 1.815 -2.003 1.537", "O 0.464 -2.024 1.010", "O 0.957 -2.317 -1.610", "O -1.935 2.602 -0.353", "O -2.053 0.289 -1.963", "H 0.906 -0.679 -1.971", "H 3.457 1.643 0.129", "H -0.273 2.886 -0.650", "H 0.088 -1.659 3.259", "H 2.136 -1.131 1.232", "H -2.304 0.750 2.147", "H 0.772 -2.269 -0.631", "H -1.502 -2.033 0.121", "H 1.854 -2.674 -1.685", "H -1.798 2.050 0.463", "H -2.104 1.916 -1.037", "H -2.050 -0.239 -1.134", "H -1.099 0.331 -2.189"], "saddle 2": ["O 0.458 2.025 -0.756", "Ge -0.430 0.848 -1.791", "O -2.154 0.825 -1.359", "O -0.493 1.486 -3.461", "O 0.411 -0.662 -1.646", "Si 1.758 -1.408 0.078", "O 2.705 -2.047 1.300", "O 2.735 -1.642 -1.231", "O 1.613 0.094 0.732", "O 0.493 -2.511 0.328", "O -0.664 -2.563 -0.544", "O -2.369 -0.804 0.826", "O -1.054 2.968 1.295", "O -0.515 0.519 2.441", "H -0.131 2.454 -0.080", "H -2.297 0.270 -0.546", "H 0.389 1.540 -3.862", "H 2.951 -2.978 1.205", "H 2.292 -1.327 -2.038", "H 1.284 0.843 0.174", "H -0.420 -1.798 -1.192", "H -1.760 -0.386 1.476", "H -1.838 -1.527 0.422", "H -1.995 2.993 1.063", "H -0.941 2.137 1.815", "H 0.326 0.307 1.972", "H -0.353 0.345 3.380"], "the products' complex": ["O -1.372 0.706 2.569", "Ge -0.531 1.627 1.326", "O 1.220 1.309 1.468", "O -0.938 3.303 1.768", "O -1.085 1.270 -0.320", "Si 0.809 -1.446 -1.418", "O 2.040 -2.244 -2.169", "O -0.550 -2.294 -1.780", "O 0.763 0.110 -1.691", "O 0.931 -1.817 0.246", "O 2.093 -1.198 0.855", "O -1.405 -1.874 1.772", "O 2.475 1.888 -0.817", "O -2.652 -0.974 -0.573", "H -1.391 -0.266 2.345", "H 1.724 1.664 0.679", "H -0.561 3.950 1.150", "H 2.651 -1.712 -2.698", "H -1.387 -1.902 -1.432", "H -0.342 0.843 -0.888", "H 1.734 -0.319 1.158", "H -0.528 -1.921 1.331", "H -2.019 -1.720 1.023", "H 2.252 2.734 -1.232", "H 1.861 1.210 -1.241", "H -2.255 -0.073 -0.488", "H -3.538 -0.853 -0.944"]}, "run_times": ["search by a learned potential (OrbMol-v2) plus a model of solvation (27 atoms): 574 s on 32 vCPUs (Intel Xeon).", "convergence of saddles, with the descents to their ends, by B3LYP-D4 in C-PCM water, in PySCF, 2 runs (27 atoms): 708 to 937 s each on 16 vCPUs (AMD EPYC, Intel Xeon).", "relaxation of the lowest candidates by B3LYP-D4 in C-PCM water, in PySCF, 4 runs (27 atoms): 84 to 465 s each on 16 vCPUs (AMD EPYC).", "vibrations by B3LYP-D4 in C-PCM water, in PySCF, 5 runs (27 atoms): 643 to 1,122 s each on 32 vCPUs (AMD EPYC, Intel Xeon).", "search by a learned potential (OrbMol-v2) plus a model of solvation, 2 runs (12 to 15 atoms): 124 to 329 s each on 16 vCPUs (AMD EPYC).", "relaxation of the lowest candidates by B3LYP-D4 in C-PCM water, in PySCF (15 atoms): 271 s on 8 vCPUs (AMD EPYC).", "vibrations by B3LYP-D4 in C-PCM water, in PySCF (15 atoms): 193 s on 16 vCPUs (AMD EPYC).", "relaxation of the lowest candidates by B3LYP-D4 in C-PCM water, in PySCF, 4 runs (4 to 12 atoms): 19 to 139 s each on 4 vCPUs (AMD EPYC, Intel Xeon).", "vibrations by B3LYP-D4 in C-PCM water, in PySCF, 4 runs (4 to 12 atoms): 13 to 170 s each on 4 vCPUs (AMD EPYC).", "search by a learned potential (OrbMol-v2) plus a model of solvation, 3 runs (4 to 10 atoms): 60 to 228 s each on 4 vCPUs (AMD EPYC, Intel Xeon).", "def2-TZVPD single points in PySCF, in four functionals in SMD water, and in ωB97M-V also in C-PCM and a vacuum, 5 runs (27 atoms): 695 to 904 s each on 8 vCPUs (AMD EPYC, Intel Xeon).", "def2-TZVPD single points in PySCF, in four functionals in SMD water, and in ωB97M-V also in C-PCM and a vacuum, 5 runs (4 to 15 atoms): 22 to 352 s each on 4 vCPUs (AMD EPYC, Intel Xeon)."]}